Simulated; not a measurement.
{"formula": "Mn2HfSnO6", "space_group": "R3", "property": "band gap", "method": {"name": "HSE06, without phonons or spin–orbit coupling, but for the values that name the coupling", "program": "dft", "known_error": "In our tests on eight chalcogenides of divalent manganese, HSE06 missed the measured gap by 0.3 eV on average, and was about 1 eV too narrow in the one oxide."}, "notes": ["The least direct gap is taken within one spin.", "HSE06's band edges were sought on its k-mesh, at points where the ground state's bands lie at or near their edges, and where its own levels pointed to a narrower gap. So a place that symmetry doesn't fix is usually taken from those bands, and is only rough.", "Excitations within a partly filled d shell can absorb light far below this gap.", "That is with the moments along c, and is only an estimate, since a magnet's band edges may be other states in the two methods.", "Coordinates of k are in the reciprocal axes of the conventional cell.", "The remaining notes are on the crystal's structure and ground state.", "r²SCAN+U can choose the wrong magnetic order, or give one to a crystal that really has none."], "structure": {"cell": {"a": 5.393, "c": 14.23}, "sites": [["Mn", "3a", 0, 0, 0], ["Mn", "3a", 0, 0, 0.4967], ["Hf", "3a", 0, 0, 0.2174], ["Sn", "3a", 0, 0, 0.7154], ["O", "9b", 0.0494, 0.6961, 0.2873], ["O", "9b", 0.0486, 0.3509, 0.7862]], "relaxed_in": "r²SCAN+U (U = 1.7 eV on Mn)", "starting_structure": "a calculated one from the Alexandria database"}, "values": {"band_gap_eV": 3.61, "gap_type": "between opposite spins", "valence_top_at": "near k = (0, 0, 0.33)", "conduction_bottom_at": "Γ", "least_direct_gap_eV": 3.71, "least_direct_gap_at": "Γ", "band_gap_with_spin_orbit_eV": 3.61, "sizes_of_the_largest_moments_within_atomic_spheres_μB": {"Mn": 4.19}}, "ground_state": {"method": "r²SCAN+U", "program": "dft", "energy_above_hull_meV_per_atom": 21, "band_gap_eV": 2.68, "band_gap_with_spin_orbit_eV": 2.68, "magnetic_order": "ferrimagnetic"}, "notes_on_the_results": {"notes": ["The valence top is in the spin of the positive moments, and the conduction bottom in the other.", "At their nearest, the two edges' k-points lie 0.15 Å⁻¹ apart.", "Spin–orbit coupling doesn't change the gap in r²SCAN+U on this structure, and so is taken not to change HSE06's.", "The remaining notes are on the crystal's structure and ground state.", "Its opposed Mn moments are equal, as in an antiferromagnet, and it counts as ferrimagnetic only because no symmetry relates their sites."]}, "run_times": {"this_property": ["HSE06 single point with band energies (10 atoms, 4×4×4 k-mesh, bands at 2 k-points, spin-polarised): 40 s on 16 vCPUs (AMD EPYC)."]}}